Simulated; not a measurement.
{"formula": "Mn2Zr3Se8", "space_group": "C2/m", "property": "band gap", "method": {"name": "HSE06, without phonons or spin–orbit coupling", "program": "dft", "known_error": "In our tests on eight chalcogenides of divalent manganese, HSE06 missed the measured gap by 0.3 eV on average, and was about 1 eV too narrow in the one oxide."}, "notes": ["Whether the gap is direct is judged in the zone of the magnetic cell, which is twice as large as the crystal's primitive cell and folds its bands.", "HSE06 can hold up moments and open a false gap in a compound that is really a metal, as many with one d electron or a mixed valence are.", "The remaining notes are on the crystal's structure and ground state.", "r²SCAN+rVV10 can choose the wrong magnetic order, or give one to a crystal that really has none."], "caution": "The crystal's structure or ground state is in some doubt; see the notes after the results.", "structure": {"cell": {"a": 13.296, "b": 7.658, "c": 6.62, "beta": 110.38}, "sites": [["Mn", "4i", 0.2524, 0, 0.4919], ["Zr", "2a", 0, 0, 0], ["Zr", "4h", 0, 0.2607, 0.5], ["Se", "4i", 0.1245, 0, 0.7567], ["Se", "4i", 0.3741, 0, 0.2542], ["Se", "8j", 0.125, 0.2455, 0.2543]], "relaxed_in": "r²SCAN+rVV10", "starting_structure": "a calculated one from the Alexandria database"}, "values": {"band_gap_eV": 1.15, "gap_type": "indirect", "least_direct_gap_eV": 1.25}, "ground_state": {"method": "r²SCAN+rVV10", "program": "dft", "energy_above_hull_meV_per_atom": 51, "band_gap_eV": 0.6, "magnetic_order": "antiferromagnetic"}, "notes_on_the_results": {"notes": ["The remaining notes are on the crystal's structure and ground state.", "The crystal's relaxation moved far from the starting structure."]}, "run_times": {"this_property": ["HSE06 single point with band energies (26 atoms, 12 k-points, bands at 8 k-points, spin-polarised): 1.9 min on 32 vCPUs (AMD EPYC)."]}}